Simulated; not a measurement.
{"what": "Modifying a surface, as before an etch: added Br, on bare TiN(100)", "coverage": "12 Br atoms in the cell, which is 16.8 per nm², or 3/2 for each (1×1) cell of the unreconstructed face", "series": "The coverage changes, through 1, 2, 4, 6, 8 and 12 in the cell.", "method": "Plane-wave PAW DFT in our DFT code, with a smooth cutoff centred on 570 eV, a shifted 4×4 mesh, a dipole correction, and Gaussian smearing of 0.2 eV, extrapolated to zero. Slabs and gases were relaxed in r²SCAN+rVV10. RPBE and rev-vdW-DF2 are single points on the r²SCAN+rVV10 structures and lattice, and of those only rev-vdW-DF2 has dispersion. The cell keeps the untreated lattice, so a modified layer can be strained. Energies have no zero-point, thermal or spin–orbit terms, and none is a barrier. Each slab's energy had a search for lower electronic states, spin-polarised ones included. Each gas is the lowest of a few shapes, in each functional's own lowest spin, which needn't be the measured ground state.", "starting_surface": "Ti₃₂N₃₂, over 71.4 Å². The slab was cut from the bulk crystal, with 4 atomic layers. The lowest 2 are held at the bulk's places.", "search": "Basin hopping with short anneals, on the learned potentials PET-MAD-XS and PET-MAD-S (1.6), which have no spin, tried 13,655 structures, with the added atoms on the surface, in its bonds and beneath it. From the lowest, 200 more were tried on another learned potential. The lowest structures on like materials and with other added elements were also tried here, first on a learned potential. The surface's own atoms could move, but none was added or lost. A structure didn't count if a molecule had come off, if two like added atoms had bonded, if one lay among the held atoms, or if it stood over 6 Å above the starting top. As that limit had refused lower structures here, a last search of 4,221 more, and then on the other potential, allowed 9 Å. DFT calculated 26 of them and relaxed 7, with PET-MAD-S choosing the optimiser's steps. DFT ranked them without spin, apart from the few that had a search for lower states, and then tried 23 of the others again with spin. The lowest in this cell needn't be the real surface's form, nor one that it can reach.", "known_errors": "This surface's values haven't been checked against measurements. On elemental metals, r²SCAN+rVV10 overbound 14 measured adatoms by a mean 12% of their bonds (0.41 eV), and RPBE erred by 5%. Against nine measured enthalpies of reactions among main-group gases, the bare electronic energies were off by a mean 2% (0.16 eV) in r²SCAN+rVV10, 8% in RPBE, 5% in rev-vdW-DF2 and 2% in HSE06. Against four of tungsten's fluorides, which also lack spin–orbit coupling, r²SCAN+rVV10 overbound by a mean 7% (0.9 eV). Removal energies haven't been checked against measurements, and aren't etch rates. They can jump by several eV between coverages, with how well the hole heals. Of about 1,600 whose remaining atoms another calculation also reached, a fifth were over 10% lower with the rest in its lowest known form. RPBE's removal energies can be far below the others'. In one test each on Si, TiN and HfO₂, relaxing the slabs in RPBE at its own volume raised them by 1, 5 and 19% (up to 0.65 eV), which closed under a fifth of that difference. A second search, twice as hard and from another seed, ended over 0.05 eV a cell above or below the first in 3 of 78 plain overlayers, and in 33 of 76 rebuilt layers. Those 33 differed by a median 3% of the mean reaction energy (0.04 eV), and four by over 10%. On the same structures and one k-point, VASP differed from our DFT code by a mean 0.7% in both 173 reaction energies (0.01 eV) and 100 removal energies (0.03 eV). Lower structures can still have been missed. A rebuilt layer's shift of levels depends on the structure that its search ended in, which all the methods share. In 76 such layers a second search moved it by a mean 22% (0.24 eV) in r²SCAN+rVV10, and by up to 2 eV, with a change of sign. It moved 78 plain overlayers' shifts by a mean 4%, and seven of those by 0.05 to 0.5 eV. We relaxed six structures on this face again in r²SCAN+rVV10, on a slab with two more free layers. That raised their mean reaction energies by 1 to 5% (0.05 to 0.13 eV), and moved their changes of the work function by at most 4%.", "doubts": ["Some of these results are doubtful; see the notes after them."], "lowest_structure_in_r²SCAN+rVV10": "Back bonds broken in the cell: 10. Added atoms that lie beneath a neighbour: 6. Atoms other than H, N, O, S and halogens that lie over 1.2 Å from the starting places that they best match: 2 Ti (up to 6.9 Å; 2 lifted by over 1.5 Å, and at most 6.4).", "reaction_energies_eV (negative is downhill)": [{"reaction": "1/2 Br₂(g) → Br(surface)", "mean_from_the_starting_surface": {"r²SCAN+rVV10": -1.34, "RPBE": -0.8, "rev-vdW-DF2": -1.1}, "methods_on_its_sign": "they agree", "mean_from_8_to_12_in_the_cell": {"r²SCAN+rVV10": -0.8, "RPBE": -0.29, "rev-vdW-DF2": -0.59}}, {"reaction": "Br(g) → Br(surface)", "mean_from_the_starting_surface": {"r²SCAN+rVV10": -2.51, "RPBE": -1.91, "rev-vdW-DF2": -2.34}, "methods_on_its_sign": "they agree"}, {"reaction": "HBr(g) → Br(surface) + 1/2 H₂(g)", "mean_from_the_starting_surface": {"r²SCAN+rVV10": -0.81, "RPBE": -0.32, "rev-vdW-DF2": -0.66}, "methods_on_its_sign": "they agree"}], "taking_off_an_atom": {"about": "The energy to take one atom of the surface into the gas, alone or with ligands from within 5 Å. PET-MAD-S ranked up to 12 unlike atoms that have enough within that reach, mostly with only their own and the nearest others, and DFT relaxed what the easiest of those left behind. That had no further search, so each value is an upper bound on its reaction's energy in this cell. A lone atom was taken from a modified site. Bonds and moves are net changes, since a like atom can drop into the hole. Only these products were tried.", "from_this_surface": [{"leaves_as": "TiBr₃(g)", "its_unpaired_electrons_in_r²SCAN+rVV10": 1, "energy_eV": {"r²SCAN+rVV10": 1.87, "RPBE": 0.61, "rev-vdW-DF2": 1.94}, "methods_on_the_sign": "they agree", "bonds_cut": {"Ti–Br": 2}, "its_ligands": "It had 3 of its 3 ligands already.", "atoms_tried": 2, "largest_move_of_the_rest_Å": 0.43}, {"leaves_as": "TiBr₄(g)", "its_unpaired_electrons_in_r²SCAN+rVV10": 0, "energy_eV": {"r²SCAN+rVV10": 0.73, "RPBE": -0.79, "rev-vdW-DF2": 0.57}, "methods_on_the_sign": "they disagree, though the two with dispersion agree", "bonds_cut": {"Ti–Br": 2}, "its_ligands": "It had 4 of its 4 ligands already.", "atoms_tried": 2, "largest_move_of_the_rest_Å": 1.52}], "from_the_starting_surface": [{"leaves_as": "Ti(g)", "its_unpaired_electrons_in_r²SCAN+rVV10": 4, "energy_eV": {"r²SCAN+rVV10": 8.52, "RPBE": 8.07, "rev-vdW-DF2": 9.17}, "methods_on_the_sign": "they agree", "bonds_cut": {"Ti–N": 5}, "atoms_tried": 1, "largest_move_of_the_rest_Å": 0.13}]}, "the_modified_layer": {"about": "All in r²SCAN+rVV10, as means over each group. For the surface's own atoms, two numbers are the values before and after the modification. Bonds are judged by distance. A back bond joins two of the starting surface's atoms, other than H and terminal groups, and counts as broken once it's 25% longer or another atom has gone into it. ICOHP (more negative for a stronger covalent bond, and not a bond energy) and the bond order ICOBI come from our DFT code's own, still provisional projection, and compare only between bonds of the same elements. Bader's charges are left out where their basins are in doubt. Löwdin's depend on the projection, and show only trends.", "added_atoms": [{"atoms": "6 Br, bonded to 1 Ti", "height_over_those_Å": 1.73, "Bader_charge_e": -0.44, "Löwdin_charge_e": -0.18, "Br–Ti": {"length_Å": 2.353, "range_Å": [2.31, 2.37], "ICOHP_eV": -4.44, "ICOBI": 1.09}}, {"atoms": "5 Br, bonded to 2 Ti, with at least one of those over 0.6 Å above it", "height_over_those_Å": 0.48, "Bader_charge_e": -0.53, "Löwdin_charge_e": -0.21, "Br–Ti": {"length_Å": 2.581, "range_Å": [2.45, 2.66], "ICOHP_eV": -2.61, "ICOBI": 0.53}}, {"atoms": "1 Br, bonded to 1 Ti, with at least one of those over 0.6 Å above it", "height_over_those_Å": -0.69, "Bader_charge_e": -0.45, "Löwdin_charge_e": -0.2, "Br–Ti": {"length_Å": 2.351, "ICOHP_eV": -4.26, "ICOBI": 1.11}}], "lowest_and_highest_added_atom_over_the_starting_top_Å": [2.51, 8.49], "mean_distance_to_the_nearest_like_added_atom_Å": {"Br": 3.33}, "the_surface's_atoms": [{"atoms": "6 Ti, bonded to 1 Br of the added atoms", "rise_Å": 0.25, "Bader_charge_e": [1.84, 2.02], "change_of_Löwdin_charge_e": 0.13, "back_bonds_an_atom": {"before": 5.0, "kept": 5.0}, "kept_back_bonds": {"to": "N", "length_Å": [2.092, 2.115], "ICOHP_eV": [-3.52, -3.43], "ICOBI": [0.578, 0.564]}}, {"atoms": "1 lifted Ti, bonded to 5 Br of the added atoms", "rise_Å": 6.36, "Bader_charge_e": [1.84, 1.89], "change_of_Löwdin_charge_e": -0.01, "back_bonds_an_atom": {"before": 5.0, "kept": 0.0, "broken": 5.0}}, {"atoms": "1 lifted Ti, bonded to 6 Br of the added atoms", "rise_Å": 4.2, "Bader_charge_e": [1.84, 1.9], "change_of_Löwdin_charge_e": -0.04, "back_bonds_an_atom": {"before": 5.0, "kept": 0.0, "broken": 5.0}}], "broken_back_bonds_in_the_cell": 10}, "levels_eV": {"work_function_before_and_after": {"r²SCAN+rVV10": [2.8, 5.47], "RPBE": [2.63, 5.26], "rev-vdW-DF2": [3.19, 5.51]}, "its_change": {"r²SCAN+rVV10": 2.67, "RPBE": 2.63, "rev-vdW-DF2": 2.33}}, "other_structures": {"others_that_r²SCAN+rVV10_relaxed_to_within_0.01_to_0.2_eV_a_cell": 1, "some_with_other_sites_or_bonds (which needn't be the next lowest)": [{"r²SCAN+rVV10_energy_above_this_one_eV_a_cell": 1.47, "added_atoms": "8 Br bonded to 2 Ti; 2 Br bonded to 3 Ti, with at least one of those over 0.6 Å above it; 1 Br bonded to 1 Ti; 1 Br bonded to 4 Ti, with at least one of those over 0.6 Å above it. Broken bonds of the surface's own: 29. New ones: 5."}, {"r²SCAN+rVV10_energy_above_this_one_eV_a_cell": 1.47, "added_atoms": "8 Br bonded to 2 Ti; 4 Br bonded to 3 Ti. Broken bonds of the surface's own: 28. New ones: 4."}]}, "structure": {"about": "Relaxed in r²SCAN+rVV10, in Cartesian Å, and without its 32 deepest atoms.", "cell": [[8.449, 0.0, 0.0], [0.0, 8.449, 0.0], [0.0, 0.0, 26.0]], "added": ["Br 5.99 4.84 16.87", "Br 0.20 5.24 14.38", "Br 6.09 7.39 13.96", "Br 6.32 2.62 13.90", "Br 3.82 4.93 13.83", "Br 2.60 8.41 13.70", "Br 2.19 6.22 10.98", "Br 4.84 0.42 10.97", "Br 2.58 2.57 10.92", "Br 5.56 5.62 10.91", "Br 8.23 0.18 10.90", "Br 8.11 3.86 10.89"], "others": ["Ti 6.34 4.87 14.59", "Ti 4.06 7.07 12.42", "Ti 2.22 2.26 8.59", "Ti 8.36 4.12 8.56", "Ti 8.37 0.02 8.54", "Ti 6.20 6.24 8.43", "Ti 4.32 0.08 8.38", "Ti 2.19 6.31 8.37", "N 0.00 6.36 8.31", "N 2.11 8.42 8.31", "N 0.18 2.10 8.25", "N 1.96 4.25 8.25", "N 4.19 6.48 8.25", "N 6.34 8.29 8.24", "N 4.10 1.96 8.21", "N 6.47 4.37 8.21", "Ti 6.32 4.18 6.38", "Ti 4.25 2.16 6.38", "Ti 8.44 2.11 6.35", "Ti 2.12 4.20 6.31", "Ti 6.36 0.04 6.30", "Ti 8.44 6.33 6.30", "Ti 2.10 0.03 6.29", "N 2.11 6.34 6.28", "Ti 4.23 6.29 6.27", "N 8.45 0.00 6.27", "N 4.24 0.01 6.25", "N 6.32 6.32 6.25", "N 2.12 2.12 6.23", "N 8.44 4.21 6.23", "N 6.34 2.11 6.16", "N 4.23 4.22 6.16"]}, "notes_on_the_results": {"doubts": ["In r²SCAN+rVV10 the program warned of: density in vacuum.", "In RPBE the program warned of: density in vacuum.", "In rev-vdW-DF2 the program warned of: density in vacuum.", "In r²SCAN+rVV10 the work function of the slab's held back has moved by -0.25 eV (10%), so the slab is thin for this layer."]}, "run_times": ["r²SCAN+rVV10 relaxation of the starting surface in our DFT code, with other functionals' single points (64 atoms): 906 s on 16 vCPUs (AMD EPYC).", "r²SCAN+rVV10 relaxations of a gas in our DFT code, with other functionals' single points, 7 runs (1 to 5 atoms): 29 to 625 s each on 8 vCPUs (AMD EPYC, AMD EPYC 9755).", "relaxations with the treatment undone, on the learned potential PET-MAD-S (1.6): 18 s on 32 vCPUs (AMD EPYC 9755).", "r²SCAN+rVV10 relaxations of the surfaces that products leave behind, in our DFT code, with other functionals' single points, 2 runs (63 to 71 atoms): 399 to 1,755 s each on 32 vCPUs (AMD EPYC, AMD EPYC 9755).", "basin hopping on the learned potentials PET-MAD-XS and PET-MAD-S (1.6), 3 runs (76 atoms): 1,523 to 2,367 s each on 16 vCPUs (AMD EPYC).", "random changes to structures, with no calculation, 3 runs: 6 to 8 s each on 4 vCPUs (Intel Xeon).", "relaxations with a learned potential, and not DFT, 6 runs (76 atoms): 1 to 27 s each on one shared H100.", "r²SCAN+rVV10 relaxations of a coverage's candidates in our DFT code, with other functionals' single points, 5 runs (76 atoms): 930 to 7,345 s each on 32 vCPUs (AMD EPYC 9755, Intel Xeon, Intel Xeon 6975P-C).", "a look for atoms to remove, on the learned potential PET-MAD-S (1.6): 27 s on 32 vCPUs (AMD EPYC 9755)."]}